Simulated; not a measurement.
{"formula": "DyCuW2O8", "space_group": "P-1", "property": "refractive index and optical absorption", "method": {"name": "r²SCAN by independent particles, moved to HSE06's gap, without excitons, local fields, phonons or spin–orbit coupling", "program": "our DFT code"}, "notes": ["If p, d or f levels of W form a band edge, spin–orbit coupling mixes them, which can brighten a weak or forbidden transition, though not one that parity forbids, and can shrink the spread between polarisations. The 4f electrons of Dy are held in the core, so every transition from or to them is missing, and the real crystal can absorb light below these onsets.", "The onsets share the error of HSE06's gap. In our tests on 25 oxides of early transition metals to which it gave 2 to 4 eV, HSE06 missed the measured gap, mostly an edge of absorption, by 0.4 eV on average, and was usually too wide.", "Coordinates of k are in the reciprocal axes of the conventional cell.", "The remaining notes are on the crystal's structure and ground state.", "Dy is calculated as trivalent, with its 4f electrons held in the core, so their moment and levels are left out. Its PAW file is pslibrary's, regenerated with an added f projector that was set by agreement with VASP.", "r²SCAN binds monovalent Cu in oxides too weakly against divalent Cu and the metal, by about 0.1 eV for each Cu atom in our test against measurement. So it makes Cu₂O unstable against CuO and Cu, though the real one is stable.", "r²SCAN puts Cu's and Ag's filled d levels too high, so such a compound's gap is typically 0.8 to 1.5 eV too narrow, and can close.", "The ground state's values with spin–orbit coupling are our DFT code's without it, plus the changes that VASP finds in r²SCAN, since our DFT code can't add it with our PAW files that hold 4f electrons in the core."], "structure": {"cell": {"a": 5, "b": 6.012, "c": 6.029, "alpha": 109.62, "beta": 91.91, "gamma": 113.22}, "sites": [["Dy", "1a", 0, 0, 0], ["Cu", "1f", 0.5, 0, 0.5], ["W", "2i", 0.2436, 0.4797, 0.6715], ["O", "2i", 0.0061, 0.2544, 0.7868], ["O", "2i", 0.0327, 0.6936, 0.6687], ["O", "2i", 0.4563, 0.2954, 0.5238], ["O", "2i", 0.4907, 0.2661, 0.0711]], "relaxed_in": "r²SCAN", "starting_structure": "a calculated one from the Materials Project"}, "values": {"refractive_index_at_long_wavelengths": 2.23, "electronic_permittivity": 4.99, "refractive_index_at_589_nm": 2.38, "refractive_index_at_589_nm_by_polarisation": {"at 8° from c": 2.14, "nearly perpendicular to the bc plane": 2.42, "at 28° from b": 2.57}, "birefringence_at_long_wavelengths": 0.299, "birefringence_at_589_nm": 0.432, "abbe_number": null, "onset_of_direct_absorption_at_1_per_μm_eV": 2.58, "onset_above_band_gap_eV": 0.21, "onset_of_direct_absorption_at_10_per_μm_eV": 3.06, "direct_absorption_at_589_nm_per_μm": 0, "efficiency_of_an_ideal_solar_cell_0.5_μm_thick_by_direct_absorption_percent": 9.6}, "ground_state": {"method": "r²SCAN", "program": "our DFT code", "energy_above_hull_meV_per_atom": 27, "magnetic_order_without_4f_moments": "none"}, "notes_on_the_results": {"notes": ["Every transition is moved up by 1.07 eV, which makes the least direct gap 2.57 eV, as in HSE06. The band gap in HSE06 is 2.37 eV, and without phonons nothing is absorbed between the two.", "The transition across r²SCAN's least direct gap, at the zone-boundary point k = (0, 0.5, −0.5), is weak: its Kane energy 2|p|²/m is 0.08 eV, as a mean over polarisations. No transition at that point up to 3.0 eV higher has a mean Kane energy of 1 eV.", "Some polarisation reaches 1 per μm at 2.57 eV, and at 2.92 eV all of them do, a spread of 0.35 eV. The first polarisation lies at 52° from b and the last at 23° from c, 83° apart.", "Up to 10 eV, the mean ε₂, smoothed, has peaks of 4.1 at 3.7 eV and 7.1 at 6.7 eV.", "The mean index rises by 0.2221 from 656 to 486 nm, for an Abbe number of 6.2, which doesn't count, since the crystal absorbs at or near those wavelengths.", "Sunlight (AM1.5G) offers 7.9 mA/cm² above the band gap of 2.37 eV, of which a film 500 nm thick on a mirror, with no reflection at its front, absorbs 5.0 by direct transitions. With only the radiative loss of a perfect absorber with that gap, a film's efficiency would be 9.6%."], "on_the_method": {"known_error": "We have no test with 4f electrons held in the core, and in our tests on 54 other crystals with direct gaps over 1.2 eV, it missed the refractive index measured below the gap by 3% on average."}}, "run_times": {"this_property": ["Our DFT code, HSE06 single point with band energies (12 atoms, 120 k-points, bands at 6 k-points): 5.1 min on 16 vCPUs (AMD EPYC).", "Our DFT code, r²SCAN single point with independent-particle optics, 2 runs (12 atoms, 120 k-points): 30 s (1 k-point for the optics, 33 empty bands) and 8.0 min (50 empty bands) on 4 vCPUs (AMD EPYC).", "Together these used 1.9 vCPU-hours."]}}